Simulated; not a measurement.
{"formula": "BaSrSnO4", "space_group": "Cmcm", "property": "spin–orbit splittings at the band edges", "method": {"name": "r²SCAN with spin–orbit coupling", "program": "dft", "known_error": "In our tests on 11 semiconductors with no atom heavier than tellurium, r²SCAN's split-off energies were typically 5% under the measured ones (in Carrier and Wei, arXiv:cond-mat/0403409), while its gaps are usually too narrow, and its spin splittings have had only one test against measurement (Sakano et al., arXiv:1205.3005)."}, "notes": ["The bands, and so the gap, were made self-consistent with spin–orbit coupling, with no atom moved.", "The crystal has an inversion, which with time reversal keeps every level twofold, so no band's spins are split.", "The remaining notes are on the crystal's structure and ground state.", "The gap in r²SCAN is typically 20 to 30% too narrow, by our tests."], "structure": {"cell": {"a": 5.811, "b": 12.981, "c": 5.814}, "sites": [["Ba", "4c", 0, 0.1009, 0.25], ["Sr", "4c", 0, 0.3935, 0.25], ["Sn", "4c", 0, 0.7478, 0.25], ["O", "4c", 0, 0.5872, 0.25], ["O", "4c", 0, 0.9057, 0.25], ["O", "8d", 0.25, 0.25, 0]], "relaxed_in": "r²SCAN", "starting_structure": "a calculated one from the Alexandria database"}, "values": {"r²SCAN_gap_without_the_coupling_eV": 3.48, "r²SCAN_gap_with_the_coupling_eV": 3.49, "valence_top_at": "Γ", "conduction_bottom_at": "Γ", "valence_spin_splitting_meV": 0, "valence_spin_splitting_coefficient_α_eV_Å": 0, "conduction_spin_splitting_meV": 0, "conduction_spin_splitting_coefficient_α_eV_Å": 0}, "ground_state": {"method": "r²SCAN", "program": "dft", "energy_above_hull_meV_per_atom": 18, "magnetic_order": "none"}, "notes_on_the_results": {"notes": ["Without the coupling, neither edge is a threefold level that lies clear of the other bands, so no split-off energy is given."]}, "run_times": {"this_property": ["r²SCAN+SOC single point with band energies (14 atoms, 48 k-points, with a search for the band edges over many further k-points): 19 s on 16 vCPUs (AMD EPYC)."]}}